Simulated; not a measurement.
{"formula": "CuSO4", "space_group": "Pnma", "property": "surface energy and band edges", "of": {"face": "(0 1 0)", "termination": "half a plane of O, with half a plane of SO2 at 1.23 Å, half a plane of O at 2.46 Å and Cu at 2.90 Å beneath it as cut"}, "method": {"name": "r²SCAN on a slab, with HSE06 for the band edges that are marked so", "program": "dft", "known_error": "Magnets with a gap are untested, and on ten faces of other crystals ionisation energies were on average 0.8 eV too low in r²SCAN and 0.4 eV off in HSE06, and up to 1.7 and 1.1 too low."}, "notes": ["The slab was started in the crystal's magnetic order, and no other was tried at the face.", "The band edges are the crystal's own, and leave out the face's states in the gap.", "The moments are sizes, for each element's outermost atoms, however deep those lie. Each is within a sphere whose radius is about 0.4 of its atom's shortest bond, so a change in that bond at the face changes the value by that alone.", "The cut isn't flat, but goes round some atoms.", "The cut breaks 14.7 Cu–O (1.91 to 2.39 Å) bonds per nm², for the two new faces together.", "The slab's atoms weren't shaken in DFT, so any distortion that orders the orbitals at the face may have been missed. In our tests with a U on six faces whose ions have a choice of orbitals, shaking lowered two surface energies, by 12 and 23%.", "The slab is bare and stoichiometric. A learned potential (PET-OMat) chose its cut and starting positions, from which r²SCAN relaxed it, with its middle held. A reconstruction may have been missed.", "The remaining notes are on the crystal's structure and ground state.", "r²SCAN can choose the wrong magnetic order, or give one to a crystal that really has none."], "caution": "Some of these results are doubtful; see the notes after them.", "values": {"surface_energy_J_per_m2": 0.64, "ionisation_energy_eV": 8.81, "electron_affinity_eV": 7.66, "ionisation_energy_hse06_eV": 10.75, "electron_affinity_hse06_eV": 6.93, "gap_at_face_eV": 0.91, "filled_surface_states_above_valence_top_eV": 0.23, "tensile_surface_stress_averaged_over_directions_N_per_m": 0.2, "outer_atoms_move_out_from_slab_middle_A": {"O": 0.05}, "moment_within_spheres_of_topmost_atoms_μB": {"Cu": 0.63}, "their_moment_within_spheres_in_the_crystal_μB": {"Cu": 0.71}}, "structure": {"cell": {"a": 8.386, "b": 6.665, "c": 4.877}, "sites": [["Cu", "4a", 0, 0, 0], ["S", "4c", 0.1837, 0.25, 0.4471], ["O", "4c", 0.1305, 0.25, 0.7305], ["O", "4c", 0.3661, 0.25, 0.4333], ["O", "8d", 0.1334, 0.0652, 0.3059]], "relaxed_in": "r²SCAN", "starting_structure": "a measured one from the Crystallography Open Database", "slab": {"atoms": 72, "thickness_A": 20.0, "surface_cell": {"a": 4.88, "b": 8.39, "gamma": 90.0}}}, "ground_state": {"method": "r²SCAN", "program": "dft", "energy_above_hull_meV_per_atom": 0, "magnetic_order": "antiferromagnetic"}, "notes_on_the_results": {"notes": ["HSE06 changes the step in potential across the face by 0.6 eV, far more than usual, so its band edges are less sure.", "Another cut of this face gives 0.65 J/m².", "The remaining notes are on the crystal's structure and ground state.", "Without a U, the gap in r²SCAN of a compound with moments on an open d shell can be several times too narrow."]}, "run_times": {"this_property": ["The learned potential PET-OMat, first guess at the structure, which DFT may not use (24 atoms): 11 s on 4 vCPUs (Intel Xeon).", "The learned potential PET-OMat, screening and relaxations of candidate slabs, 3 runs (at most 96 atoms): from 3.8 min (1 face) to 11 min (13 faces) on 16 vCPUs, summing to 21 min.", "r²SCAN relaxation in a fixed cell, 8 runs (spin-polarised, cell with vacuum): from 56 s (48 atoms, 8 k-points, 6 steps) to 3.4 min (72 atoms, 15 k-points, 6 steps) on 16 vCPUs, summing to 16 min.", "r²SCAN single point, 16 runs (spin-polarised): from 17 s (24 atoms, 63 k-points) to 4.8 min (120 atoms, 16 k-points, cell with vacuum) on 16 vCPUs (AMD EPYC), summing to 20 min.", "r²SCAN single point with band energies, 4 runs (spin-polarised, cell with vacuum): from 2.8 min (72 atoms, 18 k-points, bands at 18 k-points) to 8.6 min (120 atoms, 16 k-points, bands at 20 k-points) on 16 vCPUs (AMD EPYC), summing to 19 min.", "r²SCAN single point with band energies (24 atoms, 32 k-points, bands at 1 k-point, spin-polarised): 30 s on 4 vCPUs (AMD EPYC).", "HSE06 single point with band energies (24 atoms, 32 k-points, bands at 2 k-points, spin-polarised): 76 s on 16 vCPUs (AMD EPYC).", "HSE06 single point, unfinished (72 atoms, 4 k-points, spin-polarised, cell with vacuum): 5.0 h on 16 vCPUs (AMD EPYC).", "HSE06 single point, 3 runs (48 atoms, 8 k-points, spin-polarised, cell with vacuum): 45 to 63 min each on 16 vCPUs (AMD EPYC), summing to 2.8 h.", "Together these used 145 vCPU-hours.", "These runs were for 4 cuts of its faces together."]}}